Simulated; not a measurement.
{"formula": "Ba2InTiTe5", "space_group": "Cmc2_1", "property": "relaxed structure and formation energy", "method": {"name": "r²SCAN+rVV10", "program": "dft"}, "notes": ["The values with spin–orbit coupling rest on a further run, with no atom moved and the spins started along c. All the others leave it out.", "The hull is built from a list of measured and predicted phases of these elements, in the same method. Most of those were relaxed by a learned potential and then loosely by DFT, which in a few left the potential's cell as it was.", "In our tests the cohesive energies of 22 transition metals missed by 0.4 eV per atom on average, and a compound carries its elements' errors in proportion.", "A label such as Ba1 counts that element's sites, in the structure's order.", "The formation energy is relative to bcc Ba, fcc In, ω-Ti (lower in r²SCAN+rVV10 than its usual form) and trigonal Te.", "Our list of phases has no other structure of this formula, so none was compared.", "Its gap is called direct or indirect in the zone of the magnetic cell, which is twice as large as the crystal's primitive cell and folds its bands.", "Without a U, the gap in r²SCAN+rVV10 of a compound with moments on an open d shell can be several times too narrow.", "r²SCAN+rVV10 can choose the wrong magnetic order, or give one to a crystal that really has none."], "caution": "Some of these results are doubtful; see the notes after them.", "structure": {"cell": {"a": 4.477, "b": 19.863, "c": 13.981}, "sites": [["Ba", "4a", 0, 0.1221, 0], ["Ba", "4a", 0, 0.1357, 0.3817], ["In", "4a", 0, 0.443, 0.253], ["Ti", "4a", 0, 0.2125, 0.6702], ["Te", "4a", 0, 0.0557, 0.6341], ["Te", "4a", 0, 0.2921, 0.0429], ["Te", "4a", 0, 0.3059, 0.3126], ["Te", "4a", 0, 0.3494, 0.6875], ["Te", "4a", 0, 0.4949, 0.9262]], "relaxed_in": "r²SCAN+rVV10", "before_relaxation": {"source": "a calculated one from the Alexandria database", "space_group": "Cmc2_1", "cell": {"a": 4.514, "b": 20.2, "c": 14.096}, "sites": [["Ba", "4a", 0, 0.1237, 0], ["Ba", "4a", 0, 0.1355, 0.3829], ["In", "4a", 0, 0.4422, 0.2536], ["Ti", "4a", 0, 0.2137, 0.6705], ["Te", "4a", 0, 0.061, 0.6338], ["Te", "4a", 0, 0.2924, 0.0453], ["Te", "4a", 0, 0.3047, 0.311], ["Te", "4a", 0, 0.3489, 0.688], ["Te", "4a", 0, 0.4958, 0.9277]]}}, "values": {"formation_energy_eV_per_atom": -1.281, "energy_above_hull_meV_per_atom": 38, "cohesive_energy_eV_per_atom": 4.01, "band_gap_eV": 0.75, "gap_is_direct": false, "least_direct_gap_eV": 0.78, "density_g_per_cm3": 5.75, "volume_Å3_per_atom": 34.53, "magnetic_order": "antiferromagnetic", "kind_of_order_is_decided_in_this_method": false, "net_moment_μB_per_formula_unit": 0.0, "formation_energy_with_spin_orbit_eV_per_atom": -1.275, "band_gap_with_spin_orbit_eV": 0.74, "dimensions_of_bonding": 3, "is_polar": true, "nearest_neighbours_Å": {"In–Te": 2.72, "Ti–Te": 2.73, "Ba–Te": 3.43}, "neighbours": {"Ba1": "8 Te at 3.43 to 4.00 Å", "Ba2": "8 Te at 3.48 to 3.87 Å", "In": "4 Te (1 at 2.72, 2 at 2.79 and 1 at 2.85 Å) [InTe₄, with angles of 100, 101, 107 and 122°]", "Ti": "6 Te at 2.73 to 3.16 Å [TiTe₆ octahedron, uneven bonds, angles 80 to 103°]", "Te1": "2 In at 2.79 Å (107° apart), 1 Ti at 3.16 Å and 2 Ba at 3.87 and 4.00 Å", "Te2": "2 Ti at 2.86 Å (103° apart) and 3 Ba (1 at 3.43 and 2 at 3.48 Å)", "Te3": "1 In at 2.85 Å, 2 Ti at 3.02 Å and 3 Ba (1 at 3.51 and 2 at 3.73 Å)", "Te4": "1 Ti at 2.73 Å and 4 Ba (2 at 3.49 and 2 at 3.53 Å)", "Te5": "1 In at 2.72 Å and 4 Ba (2 at 3.48 and 2 at 3.53 Å)"}, "shortest_distances_of_other_pairs_Å": {"In–Ti": 3.99}, "lowest_mixture_of_other_formulas": [{"formula": "BaTe", "space_group": "Fm-3m", "share_of_atoms": 0.356, "formation_energy_eV_per_atom": -2.114, "structure_is_from": "the Materials Project"}, {"formula": "BaIn2Te4", "space_group": "Cccm", "share_of_atoms": 0.311, "formation_energy_eV_per_atom": -0.959, "structure_is_from": "the Materials Project"}, {"formula": "Ti5Te8", "space_group": "C2/m", "share_of_atoms": 0.289, "formation_energy_eV_per_atom": -0.867, "structure_is_from": "the Materials Project"}, {"formula": "InTe", "space_group": "R3m", "share_of_atoms": 0.044, "formation_energy_eV_per_atom": -0.439, "structure_is_by_analogy": true}], "energy_above_that_mixture_meV_per_atom": 38}, "notes_on_the_results": {"notes": ["DFT reaches this structure both by itself and after a learned potential has taken the relaxation's first steps. No distortion of lower symmetry was looked for, except any that an order of spins or orbitals brings, so the crystal may be unstable against one.", "Through its 8 Te, Ba1 shares faces with 3 Ba, edges with 3 Ba, 2 In and 3 Ti, and corners with 4 Ba, 2 In and 3 Ti. Through its 8 Te, Ba2 shares faces with 3 Ba and 1 Ti, edges with 3 Ba and 2 Ti, and corners with 4 Ba, 5 In and 2 Ti. Through its 4 Te, In shares edges with 2 Ba and 2 Ti, and corners with 7 Ba and 2 In (In–Te–In 107°). Through its 6 Te, Ti shares a face with 1 Ba, edges with 5 Ba, 2 In and 2 Ti, and corners with 5 Ba.", "The magnetic order is undecided, since the lowest states are too close to rank with confidence."], "on_the_method": {"known_error": "On compounds with a large volume per atom in our tests, it missed measured formation enthalpies by 0.06 eV per atom and volumes by 1.7% on average. Its competing phases and elements may have used any of our builds. Put on one zero, their energies agreed within 0.13 meV per atom in nine of ten, but about one magnetic run in fifty ended in another state."}}, "run_times": {"relaxation_and_ground_state": ["The learned potential PET-MAD, first guess at the structure, which DFT may not use (18 atoms): 11 s on 4 vCPUs (Intel Xeon).", "r²SCAN+rVV10 single point, 3 runs (18 atoms): from 23 s (40 k-points, light settings) to 65 s (20 k-points, spin-polarised) on 4 vCPUs (AMD EPYC), summing to 2.5 min.", "r²SCAN+rVV10 single point, 13 runs (spin-polarised): from 21 s (18 atoms, 60 k-points, light settings) to 4.5 min (72 atoms, 32 k-points, light settings) on 16 vCPUs, summing to 12 min.", "r²SCAN+rVV10 relaxation, 2 runs (18 atoms, spin-polarised): 34 s (20 k-points, 5 steps) and 74 s (40 k-points, 7 steps) on 16 vCPUs (AMD EPYC).", "r²SCAN+rVV10 single point with band energies, 3 runs (36 atoms, spin-polarised): from 67 s (10 k-points, bands at 15 k-points) to 3.6 min (40 k-points, bands at 28 k-points) on 16 vCPUs (AMD EPYC), summing to 8.3 min.", "r²SCAN+rVV10+SOC single point with band energies (36 atoms, 10 k-points, bands at 15 k-points): 4.0 min on 16 vCPUs (AMD EPYC).", "Together these used 7.1 vCPU-hours."]}}